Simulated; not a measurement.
{"formula": "AgPdSnS4", "space_group": "Imma", "property": "electric field gradients and quadrupole couplings", "method": {"name": "r²SCAN", "program": "dft", "known_error": "In our tests on 74 crystals, none a known magnet or with a U, 83 quadrupole couplings lay typically 10% from the measured ones, but small ones can be far off, and in four salts with nearly degenerate d orbitals Fe's Mössbauer splittings were mostly 1.6 to 3 times too large."}, "notes": ["The gradients are for atoms at rest. Vzz is the tensor's principal value of largest size. A coupling is the size of eQVzz/h, for the isotope's tabulated quadrupole moment Q (Stone, IAEA, INDC(NDS)-0833, 2021). A site's number counts its element's sites in the structure's order.", "Spin–orbit coupling is left out, which can move the gradients at and beside Sn. In our tests it moved some heavy elements' by next to nothing, and Bi's in Bi₂Se₃ by over half.", "The gradients are those of the magnetic state, whose order, uneven filling of the orbitals or slight distortion can give a site a gradient or an asymmetry that the structure's symmetry forbids. Where it makes a site's atoms differ, the largest is given. An NQR line leaves out the hyperfine field of that order, which would split it."], "caution": "Some of these results are doubtful; see the notes after them.", "structure": {"cell": {"a": 7.5, "b": 7.561, "c": 10.278}, "sites": [["Ag", "4e", 0, 0.25, 0.6409], ["Pd", "4c", 0.25, 0.25, 0.25], ["Sn", "4a", 0, 0, 0], ["S", "8h", 0, 0.0344, 0.245], ["S", "8i", 0.2367, 0.25, 0.0143]], "relaxed_in": "r²SCAN", "starting_structure": "a calculated one from the Alexandria database"}, "values": {"sites": {"Ag": {"Vzz_1e21_V_per_m2": -3.32, "asymmetry": 0.9}, "Pd": {"Vzz_1e21_V_per_m2": null}, "Sn": {"Vzz_1e21_V_per_m2": -7.42, "asymmetry": 0.15}, "S1": {"Vzz_1e21_V_per_m2": -2.82, "asymmetry": 0.04, "Vzz_axis": "at 15° to its shortest bond (to Ag)", "isotope": "33S", "quadrupole_coupling_size_MHz": 4.74, "highest_NQR_line_MHz": 2.37}, "S2": {"Vzz_1e21_V_per_m2": -4.0, "asymmetry": 0.98, "isotope": "33S", "quadrupole_coupling_size_MHz": 6.71, "highest_NQR_line_MHz": 3.86}}}, "ground_state": {"method": "r²SCAN", "program": "dft", "energy_above_hull_meV_per_atom": 19, "magnetic_order": "antiferromagnetic", "kind_of_order_is_decided_in_this_method": false}, "notes_on_the_results": {"notes": ["In 10²¹ V/m², Vzz comes out as +3.65 (asymmetry 0.31) at Pd. That isn't given as a value, since it's what is left of large parts that cancel, on which our codes have disagreed.", "At S1, a coarser mesh of k-points changes the gradient by 8%.", "By Löwdin's projections, S1's p orbital along the axis of Vzz holds 1.58 electrons, and the two across it 1.50 each on average; S2's p orbital along the axis of Vzz holds 1.62 electrons, and the two across it 1.50 each on average. These counts move charge from anions to cations, so they compare only between sites with like neighbours, and to about 0.03 electron. In our tests an imbalance of under 0.2 electron followed the gradient poorly.", "At Ag and Sn, a coarser mesh of k-points may change the gradient by up to a quarter, or by 0.04 × 10²¹ V/m² where it is small.", "Where the asymmetry is near 1, Vzz's sign and axis say little.", "The remaining notes are on the crystal's structure and ground state.", "The magnetic order is undecided, since the lowest states are too close to rank with confidence. Only some starts reach its moments, and DFT often gives such a metal moments that the real one lacks, so this one's may not be real."]}, "run_times": {"this_property": ["r²SCAN single point with electric field gradients, 2 runs (28 atoms, spin-polarised): 44 s (98 k-points) and 81 s (192 k-points) on 16 vCPUs (AMD EPYC).", "r²SCAN single point (28 atoms, 192 k-points, spin-polarised): 2.2 min on 16 vCPUs (AMD EPYC).", "Together these used 68 vCPU-minutes."]}}